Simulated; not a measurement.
{"material": "amorphous Si₇₇Sr₂₃ oxide", "nominal_atomic_percent": {"O": 63.9, "Si": 27.8, "Sr": 8.3}, "how_its_cells_were_made": "The learned potential PET-MAD-S 1.6 cooled 6 melts of about 101 atoms (starting temperature 4100 to 4500 K) at 90 to 98 K/ps, with its pressure corrected to DFT's, to 45% of their starting temperature, and then to 300 K in a few ps. VASP, in r²SCAN+rVV10 without spin, then relaxed each glass's atoms and volume at 0 K. Springs kept the hot anions from pairing. So fast a quench leaves more disorder than a real glass has, and the composition may really crystallise or unmix.", "cell": "Number 4 of 6. One cell's values scatter about the glass's.", "atoms_in_the_cell": {"O": 64, "Si": 28, "Sr": 8}, "structure": {"method": "A learned potential's quench, last relaxed in r²SCAN+rVV10 by our DFT code.", "cubic_cell_side_angstrom": 11.497, "positions_angstrom": {"O": [[0.77, 7.89, 4.9], [2.93, 6.98, 9.58], [5.48, 5.06, 6.81], [0.44, 0.5, 9.5], [10.82, 6.01, 9.88], [3.03, 6.61, 5.7], [9.51, 10.59, 7.24], [5.96, 0.21, 7.79], [3.64, 0.51, 6.78], [2.38, 11.47, 11.12], [5.66, 1.3, 5.34], [5.28, 4.02, 1.28], [4.55, 9.95, 10.59], [1.69, 9.67, 9.31], [10.75, 1.41, 7.27], [3.22, 8.93, 4.46], [10.5, 9.42, 2.05], [6.41, 7.63, 8.83], [8.77, 8.34, 8.19], [6.61, 10.38, 1.82], [4.19, 1.05, 9.74], [0.09, 10.22, 11.41], [11.02, 2.61, 0.87], [1.53, 4.61, 9.59], [8.68, 1.09, 8.74], [7.56, 2.9, 4.41], [3.71, 3.2, 6.83], [2.35, 8.74, 6.9], [5.22, 10.18, 5.71], [10.19, 7.19, 3.39], [2.58, 3.22, 1.55], [4.64, 0.48, 0.83], [4.06, 4.67, 9.0], [9.36, 4.69, 0.11], [8.5, 1.22, 6.07], [6.63, 0.99, 10.21], [8.2, 5.76, 7.78], [8.78, 2.15, 11.15], [5.16, 3.48, 3.85], [1.73, 1.93, 7.73], [5.75, 2.78, 8.38], [3.88, 5.38, 2.6], [10.83, 3.37, 9.88], [8.63, 11.03, 11.01], [11.32, 8.68, 7.74], [6.27, 1.29, 2.77], [4.46, 10.89, 3.24], [8.13, 8.35, 2.24], [0.57, 4.16, 4.94], [10.38, 6.06, 5.68], [8.36, 6.87, 10.29], [9.59, 3.63, 5.74], [6.62, 5.66, 3.29], [0.98, 10.95, 7.14], [1.72, 9.0, 1.6], [9.77, 8.54, 5.64], [2.33, 2.0, 5.01], [11.35, 4.59, 7.55], [0.48, 11.48, 2.15], [10.04, 7.15, 0.75], [5.77, 8.04, 1.01], [3.24, 5.22, 11.46], [5.8, 8.67, 3.66], [9.88, 1.7, 3.79]], "Si": [[2.93, 5.43, 9.87], [9.01, 2.31, 4.95], [2.81, 1.88, 6.49], [3.65, 4.35, 1.29], [9.63, 6.18, 11.01], [5.47, 0.02, 2.13], [6.13, 2.21, 4.1], [5.16, 0.16, 6.37], [9.81, 9.01, 7.21], [4.83, 3.96, 7.74], [10.94, 4.55, 5.96], [9.99, 3.23, 11.31], [11.44, 4.71, 9.14], [5.47, 4.76, 2.76], [5.63, 1.29, 8.99], [1.22, 9.47, 7.77], [7.88, 7.0, 8.67], [8.25, 0.88, 10.28], [1.13, 10.76, 10.35], [4.03, 11.4, 10.93], [6.55, 8.72, 2.2], [10.71, 7.43, 4.89], [2.31, 7.98, 5.42], [0.59, 0.83, 7.9], [9.31, 0.67, 7.34], [0.51, 10.0, 1.55], [9.7, 8.01, 2.08], [4.65, 9.64, 4.26]], "Sr": [[3.44, 8.02, 0.32], [6.91, 9.24, 10.6], [0.75, 2.14, 3.21], [9.57, 0.38, 1.7], [4.44, 7.23, 7.69], [1.57, 2.41, 11.01], [7.58, 5.32, 5.56], [2.94, 4.48, 4.78]]}}, "density": {"method": "The volume that VASP's r²SCAN+rVV10 gave after the learned potential's quench.", "known_error": "It was 4% from the measured density (root mean square) in 45 oxide glasses and dense films.", "g_per_cm3": 2.74}, "thermal_conductivity": {"method": "Calculated by the harmonic theory of Allen and Feldman, in r²SCAN+rVV10 without spin, by our plane-wave PAW DFT code. That relaxed the cell's atoms again at its volume, to 0.003 eV/Å, and found its force constants by perturbation theory, at 500 eV and Γ. They were interpolated to 4×4×4 wavevectors, with the long-ranged forces of the Born charges. A mode's diffusivity sums its couplings to the others by the heat flux, and we gave that sum's delta function a Gaussian's standard deviation of 1.4 meV, which is four spacings of the lower half of the modes. The modes have Bose–Einstein statistics, and the structure is frozen at every temperature. Anharmonicity, the long free paths of sound waves, any electrons' heat and a film's interfaces are left out.", "known_error": "It usually reads low, and it failed its check on films. For about 55 bulk oxide glasses at room temperature, it gave a median 0.8 of the measured value, and 0.65 to 1.1 for eight in ten. About a quarter of those were measured as diffusivities, which we multiplied by our own heat capacities. For 19 oxide and nitride films the median was 0.8 too, but that range was 0.5 to 1.6, and it predicted the changes between one laboratory's films no better than assuming none. In–Zn and In–Ga–Zn oxides read 0.45 to 0.75, and no oxide of Hf or Zr could be checked. Other temperatures are nearly unchecked, and the cold values can be much lower still, as Si₃N₄'s was at 100 K.", "at_300_k_w_per_m_k": 0.742, "along_x_y_and_z_at_300_k_w_per_m_k": [0.752, 0.666, 0.808], "by_temperature_w_per_m_k": {"100 K": 0.41, "150 K": 0.541, "200 K": 0.63, "250 K": 0.694, "300 K": 0.742, "400 K": 0.809, "500 K": 0.851, "600 K": 0.879}}, "dielectric_response": {"method": "Perturbation theory in r²SCAN+rVV10 by our DFT code, on a shifted 2×2×2 mesh, with the ions' part from the harmonic modes at Γ. One soft mode can dominate that part in a cell.", "known_error": "These weren't themselves checked against measurements. In 356 oxide cells both constants were a median 2% above those of a method in VASP, whose static constant erred by about 25% against measured oxides. That one was 1.6 to 1.8 times too high for five of nine films with much La or Zr, and only 0.4 to 0.6 of the four highest measured constants, those of Nb₂O₅, SrTa₂O₆, LaLuO₃ and a bismuth borate.", "electronic_dielectric_constant": 2.33, "static_dielectric_constant": 5.87, "mean_born_charges_e": {"O": -1.67, "Si": 3.14, "Sr": 2.38}}, "run_times": ["r²SCAN+rVV10 relaxation, perturbation theory with a field and Allen–Feldman sums in our DFT code (100 atoms): 458 s on 16 vCPUs (AMD EPYC)."]}